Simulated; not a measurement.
{"formula": "Y3RuIn", "space_group": "Fmmm", "property": "Bader charges", "method": {"name": "r²SCAN, with Bader's analysis of the density", "program": "our DFT code", "known_error": "In our tests on over 100 crystals, our DFT code's and VASP's mean charges of an element differed by 0.01 e in the median, and by about 0.3 e at most, in perchlorates, where our DFT code's match a calculation with all the electrons."}, "notes": ["Sites are numbered by element in the order of the structure's list, and are given only where an element's atoms differ by 0.05 e or more.", "A Bader charge is not an oxidation state: in a salt it's usually smaller, and in an alloy it also counts how the atoms share the space.", "Our own script averages the atoms' charges, and gives any maximum of the density on a bond between two like atoms of a non-metal or metalloid to those atoms.", "Electrons between the atoms, as in an electride, count as an atom's unless the density has a maximum there."], "values": {"mean_charges_e": {"Y": 1.38, "Ru": -2.47, "In": -1.66}, "charges_of_unlike_sites_e": {"Y1": 1.46, "Y2": 1.33}, "mean_basin_volumes_Å3": {"Y": 18.7, "Ru": 33.2, "In": 38.5}}, "structure": {"cell": {"a": 6.595, "b": 9.606, "c": 16.129}, "sites": [["Y", "8i", 0, 0, 0.2001], ["Y", "16m", 0, 0.192, 0.389], ["Ru", "8f", 0.25, 0.25, 0.25], ["In", "8g", 0.2072, 0, 0]], "relaxed_in": "r²SCAN", "starting_structure": "a calculated one from the Alexandria database"}, "ground_state": {"method": "r²SCAN", "program": "our DFT code", "energy_above_hull_meV_per_atom": 26, "magnetic_order": "none"}, "run_times": {"this_property": ["Our DFT code, r²SCAN single point with Bader charges (10 atoms, 351 k-points): 39 s on 4 vCPUs (AMD EPYC)."]}}